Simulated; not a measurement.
{"property": "capture of carriers at a defect's level", "host": "monoclinic HfO₂", "formula": "HfO2", "space_group": "P2_1/c", "defect": "Lu on a site of Hf next to Sr on a site of Hf", "symbol": "Lu_Hf–Sr_Hf", "level": "(-2/-3)", "method": "Every value is calculated by DFT, and not measured, in our plane-wave PAW DFT code. Each is under its method's name: the screened hybrid HSE06; DD-r²SCAN, which is r²SCAN with a share of 1/ε∞ = 0.22 of unscreened exact exchange; the middle-range hybrid HISS; or plain r²SCAN, whose gap is too narrow. The cell has 144 sites, on r²SCAN's lattice, with one mean-value k-point and smooth cutoffs centred on 510 eV (HSE06 and HISS) and 540 eV (DD-r²SCAN and r²SCAN). Each charge's start came from a search of many sites, shapes and spins in r²SCAN and HSE06, on an earlier build. HSE06 relaxed those starts. To find two states that a downhill path joins, one charge's structure is then given the other charge and relaxed. Each method relaxed both states at those spins, and followed each along the line through the minima, with closed shells kept unpolarised. Lower electronic states were searched for at both minima's structures, and not at the other points. The points take a looser SCF tolerance than the default, which moved a test's energy by under 0.2 meV. Where the carrier leaves its orbital on the defect, the difference of the two curves is extended as a straight line. Levels have Kumagai and Oba's correction (Phys. Rev. B 89, 195205), and count from that method's own band edges. The ions beyond the cell are added, as a second vibration that a point charge displaces, to the relaxation energies, Huang–Rhys factors, light, barriers and cross-sections. Cross-sections follow Alkauskas, Yan and Van de Walle (Phys. Rev. B 90, 075202), on each method's anharmonic curves. All take HSE06's electron–phonon coupling with the bands within 26 meV of the edge, uncorrected for the cell's charge, and a point charge's Sommerfeld factor at HSE06's harmonic mean mass. That analysis is by our own code. There is no spin–orbit coupling, dispersion term, vibrational entropy or narrowing of the gap by vibrations.", "lab_check": {"result": "This kind missed most of the marks that were set before it was compared with measurements. Only its levels passed. The figures are HSE06's, mostly for Si, Ge and GaN, and no gate oxide or silicon nitride was checked.", "levels": "Passed in HSE06 and DD-r²SCAN, and missed in the other two. 55 of 57 were found, and missed by 0.13 eV on average (10% of the gap), and by up to 0.67. DD-r²SCAN's missed by 0.13, HISS's by 0.18 and r²SCAN's by 0.28. Differences within a host missed by 0.14 eV, which is 90% of their mean size, though those over 0.2 eV had the right sign in 93% of pairs. The only three in oxides (Ga₂O₃ and ZnO) were all about 0.4 eV too shallow (34 to 71% of their depth). HSE06's gaps of GaN and AlN are 8% too narrow, and the other hybrids' 5 to 16% too wide. Oxides' gaps may be further off.", "relaxation_energies": "Missed. 20 were too large by 0.17 eV on average (53% of the measured mean), as an offset and not a factor, and the other hybrids' were larger still. In GaN about 0.07 eV of that comes from how the measured ones are defined. Changes within a host were good to 28%, and those over 0.1 eV had the right sign in 96% of pairs. Ten phonon energies were 37% too low, largely as they leave out the ions beyond the cell.", "light": "Missed. All 16 energies were too low, by 0.45 eV on average (17%; DD-r²SCAN's missed by 12% and HISS's by 11%) and by up to 1.3 in ZnO, though changes over 0.2 eV within a host all had the right sign. Ten widths in GaN were within 11% on average, but their order was unreliable.", "cross_sections": "Missed badly. 30 of 44 got a value. The 16 that release under three times their relaxation energy were off by a median factor of 10, and by up to 10⁵. The other 14 were off by a median factor of about 6,000, and by up to 10¹⁰ or more, nearly all too low, as were all 7 at attractive centres.", "barriers": "Missed. The cross-sections' own had a value for only 11, which missed by 0.02 eV on average, or as much as their size. Of the 16 classical barriers on the curves, 8 were under 0.1 eV, and the rest were 0.12 to 2.3 eV. So a high barrier or a small cross-section here doesn't show that the real capture is slow."}, "known_error": "A random sample, of 69 levels of 25 defects, was repeated in HSE06 in a cell about twice as large, at one k-point. In gaps over 2 eV the levels moved by 0.3% of the gap on average, the relaxation energies by 1.5% of their mean and the barriers by 5% of theirs. In narrower gaps those were 1.3%, 7% and 27%, the last mostly in a few cases. Cross-sections typically moved under twofold, but at worst by over 10⁵ (in Ge). By the later, fuller set of those repeats, about one in nine distances between the minima, and one in seven Huang–Rhys factors, moved by 10% or more. Searching 26 crossings in all coordinates changed their barriers by about 20% of their mean, and lowered 5 by over 0.1 eV. In a small cell, VASP's HSE06 repeated 172 sums of the two relaxation energies to 0.3% of their mean in the wider gaps, and to 0.5% in the narrower. In one more it ended in another electronic state, and was 55% higher. A barrier that rests on an extended curve is rough. Searching 61 defects again, with three times the random moves, found a lower state at 7 of their 183 stable charges (4%).", "definitions": "Q is the mass-weighted distance along the straight line from the higher charge's minimum (x = 0) to the lower's (x = 1). A charge's relaxation energy is its energy at the other's structure above its own minimum. Its phonon energy is from the cell's curvature along Q about that minimum, and its Huang–Rhys factor counts the phonons in its relaxation. A barrier on the curves is the least classical energy at which the two states meet, with the carrier at its band's edge. Tunnelling or a crossing off the line can make a real activation energy far lower, and a repulsive centre's field adds to it. Marcus's is (released − λ)²/4λ, for the mean relaxation energy λ, where the two are within twofold. A capture is inverted if it releases more than the final charge's relaxation energy. Light's energies are vertical ones, between the level and that band's edge. They're given where they lie in the gap and both charges keep the carrier on the defect, and don't show that it glows. A width is at half height, for a Gaussian. It takes one vibration along the line for all those in the cell, and so is narrower than they would give wherever soft and stiff ones both take part. A cross-section is for direct capture by many phonons alone, into one final structure, and is the coefficient over √(3kT/m), with the density-of-states mass. It leaves out capture through excited or hydrogen-like states, other vibrations, Auger capture and light, so a real one can be far larger. The carrier is taken to be in its band, though many oxides trap holes by themselves. A host's atom between the sites, with an empty site beside it, has sometimes just swung aside by about 1 Å, with its bonds whole. A small v is a vacancy.", "notes_with_values_in_HSE06_unless_they_name_another_method": ["In this host HSE06 traps a hole with no defect, about 0.11 eV from its band's edge. So a defect binds one only by as much as its level is deeper than that.", "Some of these results are doubtful; see the notes after them."], "band_gap_eV": {"HSE06": 5.72, "DD-r²SCAN": 6.58, "HISS": 6.58, "r²SCAN": 4.59}, "level_above_valence_band_eV": {"HSE06": 1.63, "DD-r²SCAN": 2.1, "HISS": 2.14, "r²SCAN": 0.96}, "distance_between_the_minima_u½Å": {"HSE06": 3.43, "DD-r²SCAN": 3.37, "HISS": 3.33, "r²SCAN": 3.19}, "longest_move_of_an_atom_Å": {"HSE06": 0.22, "DD-r²SCAN": 0.22, "HISS": 0.22, "r²SCAN": 0.19}, "part_of_each_relaxation_energy_from_ions_beyond_the_cell_eV": 0.28, "states": [{"charge": -2, "net_spin_μB": 1, "structure_in_HSE06": "One Lu lies on a 7-fold site of Hf, with 7 O at 2.12 to 2.45 Å. One Sr lies on a 7-fold site of Hf, with 7 O at 2.27 to 2.48 Å. Those two atoms are 3.90 Å apart.", "relaxation_is_a_rough_one_from_an_extended_curve_in": "r²SCAN", "relaxation_energy_eV": {"HSE06": 1.2, "DD-r²SCAN": 1.29, "HISS": 1.37, "r²SCAN": 0.82}, "phonon_energy_meV": {"HSE06": 28, "DD-r²SCAN": 29, "HISS": 30, "r²SCAN": 25}, "Huang_Rhys_factor": {"HSE06": 36.0, "DD-r²SCAN": 38.0, "HISS": 40.0, "r²SCAN": 25.0}}, {"charge": -3, "net_spin_μB": 0, "structure_in_HSE06": "One Lu lies on a 7-fold site of Hf, with 7 O at 2.05 to 2.43 Å. One Sr lies on a 7-fold site of Hf, with 7 O at 2.24 to 2.46 Å. Those two atoms are 3.89 Å apart.", "relaxation_energy_eV": {"HSE06": 1.54, "DD-r²SCAN": 1.56, "HISS": 1.61, "r²SCAN": 1.31}, "phonon_energy_meV": {"HSE06": 29, "DD-r²SCAN": 30, "HISS": 31, "r²SCAN": 29}, "Huang_Rhys_factor": {"HSE06": 46.0, "DD-r²SCAN": 46.0, "HISS": 46.0, "r²SCAN": 39.0}}], "electron_capture": {"reaction": "Lu_Hf–Sr_Hf(-2) + e⁻ → Lu_Hf–Sr_Hf(-3)", "centre": "repulsive", "energy_released_eV": {"HSE06": 4.09, "DD-r²SCAN": 4.48, "HISS": 4.44, "r²SCAN": 3.62}, "Marcus's_barrier_eV": {"HSE06": 1.35, "DD-r²SCAN": 1.64, "HISS": 1.45, "r²SCAN": 1.54}, "emitted_light_eV": {"HSE06": 2.55, "DD-r²SCAN": 2.91, "HISS": 2.83, "r²SCAN": 2.31}, "its_width_at_0_K_eV": {"HSE06": 0.61, "DD-r²SCAN": 0.61, "HISS": 0.62, "r²SCAN": 0.58}, "absorbed_light_that_frees_the_carrier_eV": {"HSE06": 5.29, "DD-r²SCAN": 5.77, "HISS": 5.81}, "direct_multiphonon_cross_section_at_300_K_cm²": {"HSE06": "under 1e-24", "DD-r²SCAN": "under 1e-24", "HISS": "under 1e-24", "r²SCAN": "under 1e-24"}, "in_HSE06": {"coupling_eV_per_u½Å": 0.021, "coupling_taken_at": "Lu_Hf–Sr_Hf(-3)", "Sommerfeld_factor_at_300_K": 0.00016}}, "hole_capture": {"reaction": "Lu_Hf–Sr_Hf(-3) + h⁺ → Lu_Hf–Sr_Hf(-2)", "centre": "attractive", "energy_released_eV": {"HSE06": 1.63, "DD-r²SCAN": 2.1, "HISS": 2.14, "r²SCAN": 0.96}, "barrier_rests_on_an_extended_curve_in": "HSE06, DD-r²SCAN and r²SCAN", "barrier_on_the_curves_eV": {"HSE06": 0.06, "r²SCAN": 0.01}, "Marcus's_barrier_eV": {"HSE06": 0.01, "DD-r²SCAN": 0.08, "HISS": 0.07, "r²SCAN": 0.0}, "emitted_light_eV": {"HSE06": 0.43, "DD-r²SCAN": 0.81, "HISS": 0.77}, "its_width_at_0_K_eV": {"DD-r²SCAN": 0.49, "HISS": 0.52}, "absorbed_light_that_frees_the_carrier_eV": {"HSE06": 3.17, "DD-r²SCAN": 3.67, "HISS": 3.75, "r²SCAN": 2.27}, "doubts_on_the_cross_section": "An attractive centre often captures much faster through its hydrogen-like states.", "direct_multiphonon_cross_section_at_300_K_cm²": {"HSE06": 9e-16, "DD-r²SCAN": 4.9e-17, "HISS": 8.6e-17, "r²SCAN": 2.9e-15}, "its_range_among_the_hybrids_in_decades": 1.3, "in_HSE06": {"coupling_eV_per_u½Å": 0.0013, "coupling_taken_at": "Lu_Hf–Sr_Hf(-2)", "Sommerfeld_factor_at_300_K": 45.0, "coefficient_at_300_K_cm³_per_s": 5.9e-09, "cross_section_cm²": {"150 K": 1.3e-15, "450 K": 7.7e-16}, "its_activation_energy_near_300_K_eV": -0.01}}, "agreement_between_methods": {"the_level_lies": {"in the gap's lower half": "HSE06, DD-r²SCAN, HISS and r²SCAN"}, "the_lower_barrier_on_the_curves_is": {"the hole's": "HSE06, DD-r²SCAN, HISS and r²SCAN"}, "the_electron's_capture_is": {"inverted": "HSE06, DD-r²SCAN, HISS and r²SCAN"}, "the_hole's_capture_is": {"inverted": "HSE06, DD-r²SCAN, HISS and r²SCAN"}, "range_of_λ_among_the_hybrids_as_percent_of_its_mean": 8}, "atoms_in_HSE06": {"orbital_that_takes_the_carrier": "By Löwdin's projections at x = 0.5 and one k-point, which can make like atoms differ, it has 54% on O2 (mostly p) and 27% on O11 (mostly p), and 2% on the half of the atoms that is furthest from the defect.", "bonds_and_near_distances_that_change_most_Å_from_-2_to_-3": ["O2–O11 2.12 → 2.47", "O2–Hf2 2.956 → 3.171", "Hf3–O11 2.163 → 2.043", "Hf1–O2 2.069 → 1.956", "Hf1–O13 2.079 → 2.187", "O4–Lu1 2.203 → 2.306", "O2–Sr1 2.340 → 2.239"], "columns": "atom | place at x = 0, in Å from the defect's middle | move to x = 1, in Å | moments at x = 0 and 1, in μB | Bader charges likewise", "nearest_atoms": ["Lu1 | 1.43 -1.30 -0.24 | -0.01 0.10 0.08 | 0.01 0.00 | 2.22 2.21", "Sr1 | -1.43 1.30 0.24 | -0.08 0.04 0.00 | 0.04 0.00 | 1.60 1.57", "O1 | -0.49 -2.19 -0.43 | 0.03 -0.04 -0.02 | 0.00 0.00 | -1.38 -1.38", "O2 | 0.75 0.53 0.60 | -0.21 -0.04 0.01 | 0.58 0.00 | -0.99 -1.37", "O3 | 2.10 -2.70 1.31 | -0.01 -0.01 0.01 | 0.00 0.00 | -1.42 -1.42", "O4 | 2.55 -2.80 -1.41 | -0.01 0.01 0.01 | 0.00 0.00 | -1.41 -1.41", "O5 | 0.57 -0.48 -2.12 | 0.03 -0.03 -0.03 | 0.00 0.00 | -1.37 -1.37", "O6 | 3.02 -0.01 -1.22 | 0.00 0.01 0.01 | 0.00 0.00 | -1.42 -1.42", "O7 | -0.32 3.16 -0.48 | -0.03 0.03 0.00 | 0.00 0.00 | -1.35 -1.34", "O8 | -2.31 -0.19 -1.31 | 0.00 -0.01 -0.01 | 0.00 0.00 | -1.40 -1.40", "O9 | -0.73 2.08 2.40 | -0.02 0.01 0.02 | 0.01 0.00 | -1.35 -1.35", "O10 | -2.74 -0.27 1.52 | -0.02 0.00 0.01 | 0.00 0.00 | -1.40 -1.40", "O11 | 2.56 -0.06 1.53 | 0.17 -0.05 0.03 | 0.32 0.00 | -1.22 -1.41", "O12 | -3.19 2.62 1.36 | -0.05 0.03 0.02 | 0.01 0.00 | -1.41 -1.41", "Hf1 | 0.95 1.07 2.58 | -0.02 -0.06 -0.14 | 0.00 0.00 | 2.73 2.72", "Hf2 | 3.54 1.44 0.26 | 0.01 -0.04 0.03 | 0.00 0.00 | 2.77 2.77", "Hf3 | 3.17 -1.62 2.90 | 0.02 0.03 -0.01 | 0.02 0.00 | 2.76 2.75", "O13 | 1.63 2.51 3.92 | 0.00 -0.01 -0.03 | 0.00 0.00 | -1.41 -1.42"]}, "curves_in_HSE06": {"columns": "x | Q in u½Å | the cell's energy in eV above its own minimum, of Lu_Hf–Sr_Hf(-2) | of Lu_Hf–Sr_Hf(-3). Brackets mark a point that the curve leaves out, as one charge's electrons are changing their state there or before it, and a dash one that wasn't obtained.", "points": ["-1.41 | -4.82 | 2.617 | (7.718)", "-0.72 | -2.46 | 0.618 | 3.875", "-0.37 | -1.26 | 0.155 | 2.408", "0.00 | 0.00 | 0.000 | 1.259", "0.25 | 0.86 | 0.066 | 0.699", "0.50 | 1.71 | 0.253 | 0.307", "0.75 | 2.57 | 0.545 | 0.076", "1.00 | 3.43 | 0.916 | 0.000", "1.34 | 4.59 | (1.226) | 0.137", "1.71 | 5.86 | – | 0.596", "2.09 | 7.18 | – | 1.397", "2.50 | 8.56 | – | 2.596"]}, "host_crystal": {"primitive_cell_Å": ["5.1136 0.0000 -0.0068", "0.0000 5.1816 0.0000", "-0.8647 0.0000 5.2237"], "supercell_matrix": [[-1, 2, -1], [1, 2, 1], [2, -1, -1]], "nearest_image_Å": 12.4, "means_over_directions_in_r²SCAN": {"optical_permittivity": 4.55, "static_permittivity": 17.6, "mean_longitudinal_optical_phonon_meV": 83}, "masses_of_one_band_and_valley_in_HSE06": {"electron": {"density_of_states": 1.6, "harmonic_mean": 1.3}, "hole": {"density_of_states": 3.1, "harmonic_mean": 2.7}}}, "notes_on_the_results": {"notes_with_values_in_HSE06_unless_they_name_another_method": ["Lu_Hf–Sr_Hf(-2) is never the lowest charge (a negative U), by at least 0.22 eV: -1 and -3 are equal at 1.70 eV from the valence band's edge.", "This Lu_Hf–Sr_Hf(-3) lies 0.15 eV above the lowest that was found at that charge, and so is metastable. The level between the two charges' lowest states is at 1.48 eV from the valence band's edge.", "In the search for starts this pair at -3 lay above its separated parts at every Fermi level, so there it isn't bound, and would last only while they can't move."]}, "run_times": ["HSE06 relaxation and search for lower electronic states in our DFT code, 4 runs (144 atoms): 29 to 69 s each on one H100.", "HSE06 in our DFT code: both charges' relaxations, the points of both curves, and the searches for lower electronic states (144 atoms): 256 s on one H100.", "HSE06 relaxation of the perfect supercell, and band edges in the primitive cell, in our DFT code (144 atoms): 19 s on one H200.", "HSE06 electron–phonon couplings with the band edges in our DFT code (144 atoms): 172 s on one H100.", "DD-r²SCAN in our DFT code: both charges' relaxations, the points of both curves, and the searches for lower electronic states (144 atoms): 310 s on one H100.", "DD-r²SCAN relaxation of the perfect supercell, and band edges in the primitive cell, in our DFT code (144 atoms): 17 s on one H200.", "HISS in our DFT code: both charges' relaxations, the points of both curves, and the searches for lower electronic states (144 atoms): 376 s on one H100.", "HISS relaxation of the perfect supercell, and band edges in the primitive cell, in our DFT code (144 atoms): 49 s on one H200.", "r²SCAN in our DFT code: both charges' relaxations, the points of both curves, and the searches for lower electronic states (144 atoms): 1,499 s on 32 vCPUs (Intel Xeon 6975P-C).", "r²SCAN relaxation of the perfect supercell, and band edges in the primitive cell, in our DFT code (144 atoms): 20 s on 32 vCPUs (AMD EPYC)."]}